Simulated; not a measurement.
{"material": "CoSb on ZnO(0001)", "family": "contacts to zinc oxide and gallium oxide", "design": {"semiconductor": "ZnO", "face": "(0001)", "contact": "CoSb"}, "method": "Our DFT code. The contact is strained by up to 7% to fit the semiconductor's face, in up to eight orientations. For each, the learned potential PET-MAD searches where the two crystals end and how their outer atoms lie. Cells are ranked by its interface energy plus its energy for straining 1 nm of the contact. The lowest four, of those within 0.4 J/m² of the lowest, are relaxed in r²SCAN with PAW at 480 eV. Each alternates semiconductor and contact, with no vacuum and two interfaces, which are searched separately. Unless the face is polar, its barrier is the mean of the two. The electrostatic potential in the semiconductor's middle places the bulk's HSE06 band edges against r²SCAN's Fermi level, and the result is the mean over the cells. A cell's k-mesh is shifted to leave out the zone's centre and its other high-symmetry points, so that r²SCAN's narrow gap holds the Fermi level back less. VASP supplied the edges' small steps from the k-mesh to the true extrema, and the valence edge's rise by spin–orbit coupling.", "check_against_measurements": {"summary": "This method failed its comparison with measurements on such contacts. Against published electron barriers of 28 contacts on ZnO and β-Ga₂O₃, it was 0.57 eV off (root mean square), and 0.28 eV too low on average. The difference between two contacts was 0.75 eV off, which is worse than the 0.25 eV of predicting none, as it makes barriers vary with the metal far more than measured ones do. Compounds and interface energies are unchecked. That comparison came before the search was made to favour stoichiometric faces, and a rerun of most of its cases was still worse than predicting none. The calculated gaps of ZnO and β-Ga₂O₃ are only 2.50 and 4.19 eV, against a measured 3.35 (as quoted in Allen's thesis, University of Canterbury, 2008) and 4.88 (as quoted by Mock et al., Physical Review B 96, 245205, 2017), so hole barriers are probably too low. So these values are this method's, and aren't known to be a real contact's.", "properties": {}}, "no_result": "1 of its 1 cells gave no result, as their electrons didn't reach self-consistency, their distances or energies were impossible, or their runs were lost.", "run_times": ["structure search with the learned potential PET-MAD, 2 runs (172 to 198 atoms): 765 to 813 s each on 16 vCPUs (AMD EPYC)."]}